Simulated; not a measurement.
{"formula": "In9GaBi2", "space_group": "P4/mmm", "property": "Bader charges", "method": {"name": "r²SCAN, with Bader's analysis of the density", "program": "our DFT code", "known_error": "In our tests on over 100 crystals, our DFT code's and VASP's mean charges of an element differed by 0.01 e in the median, and by about 0.3 e at most, in perchlorates, where our DFT code's match a calculation with all the electrons."}, "notes": ["Sites are numbered by element in the order of the structure's list, and are given only where an element's atoms differ by 0.05 e or more.", "A Bader charge is not an oxidation state: in a salt it's usually smaller, and in an alloy it also counts how the atoms share the space.", "Our own script averages the atoms' charges, and gives any maximum of the density on a bond between two like atoms of a non-metal or metalloid to those atoms.", "Electrons between the atoms, as in an electride, count as an atom's unless the density has a maximum there.", "The values leave out spin–orbit coupling."], "values": {"mean_charges_e": {"In": 0.08, "Ga": -0.1, "Bi": -0.3}, "charges_of_unlike_sites_e": {"In1": 0.0, "In2": 0.1, "In3": 0.07, "In4": 0.09}, "mean_basin_volumes_Å3": {"In": 26.2, "Ga": 23.0, "Bi": 32.6}}, "structure": {"cell": {"a": 4.948, "c": 13.224}, "sites": [["In", "1a", 0, 0, 0], ["In", "2e", 0, 0.5, 0.5], ["In", "2g", 0, 0, 0.3291], ["In", "4i", 0, 0.5, 0.1538], ["Ga", "1c", 0.5, 0.5, 0], ["Bi", "2h", 0.5, 0.5, 0.3232]], "relaxed_in": "r²SCAN", "starting_structure": "a calculated one from the Alexandria database"}, "ground_state": {"method": "r²SCAN", "program": "our DFT code", "energy_above_hull_meV_per_atom": 90, "magnetic_order": "none"}, "run_times": {"this_property": ["Our DFT code, r²SCAN single point with Bader charges (12 atoms, 288 k-points): 35 s on 4 vCPUs (AMD EPYC)."]}}